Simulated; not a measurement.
{"material": "amorphous As₃₂Ge₁₉S₂₈Te₂₁", "family": "infrared chalcogenide glasses", "design": {"base": "As", "second": "S", "second_percent": 28, "third": "Ge", "third_percent": 19, "fourth": "Te", "fourth_percent": 21}, "nominal_atomic_percent": {"As": 32.0, "Ge": 19.0, "S": 28.0, "Te": 21.0}, "method": "One cell of this glass, which learned potentials quenched from the melt and DFT then relaxed. One cell's values scatter about the glass's. The melts were cooled under a load, which was chosen to bring six trial glasses near their measured densities. So fast a quench leaves more disorder than a real glass has, and the composition may really crystallise or unmix. VASP then calculated the cells in r²SCAN+rVV10 at one k-point, without spin. A cell counts as relaxed if no force is over 0.15 eV/Å. A learned potential proposes how the ions follow a strain or a field, and directions in which it slides are pinned. That can leave one cell's modulus a fifth too high. The moduli are Voigt's averages, an upper bound. Neighbours are counted within 0.4 Å of the sum of their covalent radii but not across four-membered rings, and their means are over the atoms. The mean bond length averages each kind of bond's median. The formation energy is from the elements' crystals and molecules, whose runs had their own cutoff and k-meshes, with no correction. The electrons' responses are plain r²SCAN's. The spectrum is of independent electrons on a finer mesh, with the empty bands raised by HSE06's shift. Tauc's line is fitted where α is 100,000 to 400,000 per cm. The index is at 1550 nm, from that spectrum alone. The index leaves out the defects' absorption, below the Tauc gap or under 0.25 eV in r²SCAN. A nearly gapless cell's index can be a fifth from the others'.", "check_against_measurements": {"summary": "Against measurements on chalcogenide films and glasses, this method's mean error, and its root-mean-square error in a change, were: density 3% low and 4% (32 cases, and 1 with no value); Young's modulus 14% low and 20% (32 cases); index 7% high and 11% (18 cases); dielectric constant κ 4% high and 24% (8 cases, and 2 with no value); Tauc gap 22% low and 29% (27 cases). Over amorphous materials of all sorts, they were 1% high and 2% for 50 bond lengths, and 1% high and 13% for 53 coordination numbers. Between like materials the Tauc gap did no better than predicting no change. There were too few cases to judge dielectric constant κ. No formation energy or thermal conductivity was compared.", "properties": {"density": {"bar": "met", "least_change_taken_as_resolved": "10%"}, "Young's modulus": {"bar": "missed, with an error in a change of 20%, against a bar of 13% and 44% for predicting no change", "least_change_taken_as_resolved": "22%"}, "refractive index": {"bar": "missed, with an error in a change of 11%, against a bar of 3.5% and 22% for predicting no change", "least_change_taken_as_resolved": "13%"}, "mean bond length": {"bar": "missed, with an error in a change of 2.7% among films, against a bar of 2% and 22% for predicting no change", "least_change_taken_as_resolved": "4%"}, "mean coordination number": {"bar": "missed, with an error in a change of 13% (15% among films), against a bar of 10% and 69% for predicting no change", "least_change_taken_as_resolved": "17%"}}, "failed": {"Tauc gap, between like materials": "an error in a change of 29%, against a bar of 9% and 24% for predicting no change"}}, "atoms_in_the_cell": {"As": 32, "Ge": 19, "S": 28, "Te": 21}, "density_g_per_cm3": 4.443, "youngs_modulus_gpa": 25.93, "mean_coordination": 2.72, "mean_bond_length_angstrom": 2.44, "formation_energy_ev_per_atom": -0.058, "bulk_modulus_gpa": 18.633, "shear_modulus_gpa": 10.224, "failures": [], "structure_from_the_learned_potential": {"cubic_cell_side_angstrom": 13.982, "positions_angstrom": {"As": [[5.725, 10.83, 12.445], [6.479, 12.408, 1.657], [8.857, 9.874, 0.824], [9.011, 6.172, 2.494], [1.907, 4.161, 3.317], [2.801, 5.228, 10.493], [11.344, 12.566, 13.272], [12.281, 5.36, 10.073], [12.735, 6.599, 5.311], [6.042, 8.806, 3.694], [1.317, 1.746, 7.142], [11.084, 11.663, 4.656], [0.784, 4.155, 7.49], [4.93, 11.588, 10.177], [7.462, 3.275, 6.326], [0.954, 3.73, 9.946], [1.88, 1.494, 9.563], [8.832, 1.696, 11.198], [10.964, 8.212, 4.671], [1.245, 7.065, 11.262], [13.244, 10.385, 10.784], [13.684, 0.36, 10.392], [8.556, 8.015, 13.146], [5.551, 1.747, 6.69], [8.897, 12.249, 13.859], [7.988, 11.499, 11.705], [6.42, 10.003, 1.396], [12.65, 5.333, 3.153], [9.458, 6.504, 7.887], [3.956, 3.259, 5.363], [9.96, 6.222, 10.315], [10.785, 2.994, 11.966]], "Ge": [[3.192, 10.312, 6.925], [4.136, 2.27, 1.247], [11.718, 1.076, 13.258], [7.139, 2.463, 12.829], [4.85, 10.49, 4.986], [6.265, 8.423, 12.264], [4.907, 5.173, 13.339], [0.988, 11.136, 13.648], [12.945, 0.93, 7.301], [9.899, 3.024, 1.254], [6.526, 4.492, 8.393], [5.45, 8.482, 8.643], [4.117, 13.16, 1.77], [0.791, 12.214, 6.262], [2.46, 9.836, 2.514], [7.472, 12.594, 3.845], [13.768, 12.041, 2.733], [10.139, 13.768, 5.546], [8.134, 10.62, 6.716]], "S": [[13.835, 1.329, 12.413], [10.23, 4.462, 13.571], [0.228, 9.844, 2.81], [12.956, 12.629, 7.505], [8.03, 1.868, 0.843], [9.022, 7.041, 4.578], [4.864, 1.046, 2.989], [11.728, 1.755, 1.428], [12.122, 1.667, 9.231], [1.087, 10.004, 6.156], [3.312, 11.622, 3.654], [6.092, 12.277, 5.634], [4.995, 4.355, 1.429], [11.552, 12.182, 2.519], [0.643, 12.969, 0.917], [6.015, 7.204, 10.377], [8.993, 10.857, 4.258], [4.891, 7.37, 13.737], [6.766, 4.599, 12.249], [0.47, 13.394, 4.373], [0.167, 3.545, 4.481], [8.593, 0.51, 4.071], [2.955, 4.413, 12.591], [6.423, 10.489, 8.84], [3.235, 8.93, 8.688], [2.87, 10.118, 0.356], [9.672, 4.074, 3.204], [11.553, 1.511, 5.64]], "Te": [[11.282, 7.295, 1.756], [9.107, 12.989, 7.736], [6.189, 7.378, 6.526], [6.7, 13.506, 10.509], [3.601, 7.706, 3.39], [1.574, 2.393, 1.41], [13.003, 9.512, 13.256], [11.334, 12.301, 10.726], [13.281, 5.802, 12.504], [2.975, 12.853, 7.516], [4.994, 2.291, 9.168], [6.101, 4.381, 4.377], [11.387, 4.956, 6.864], [3.146, 5.226, 6.873], [8.818, 3.139, 9.023], [1.521, 11.768, 11.215], [9.983, 8.734, 11.066], [4.934, 1.047, 13.045], [13.81, 7.248, 9.047], [0.816, 6.345, 2.079], [10.519, 8.893, 7.349]]}}, "structure_relaxed_by_dft": {"cubic_cell_side_angstrom": 14.008, "positions_angstrom": {"As": [[5.752, 10.883, 12.438], [6.525, 12.482, 1.726], [8.907, 9.989, 0.863], [9.048, 6.21, 2.494], [1.948, 4.122, 3.24], [2.837, 5.229, 10.494], [11.344, 12.6, 13.375], [12.354, 5.347, 10.107], [12.704, 6.517, 5.401], [6.128, 8.895, 3.671], [1.353, 1.804, 7.02], [11.166, 11.764, 4.669], [0.792, 4.194, 7.529], [4.979, 11.556, 10.155], [7.105, 3.477, 6.596], [1.016, 3.676, 9.956], [2.062, 1.494, 9.426], [8.775, 1.761, 11.19], [11.186, 8.241, 4.413], [1.312, 7.026, 11.343], [13.141, 10.291, 10.751], [13.556, 0.165, 10.45], [8.61, 8.139, 13.207], [5.434, 1.657, 6.67], [8.877, 12.364, 13.895], [8.025, 11.569, 11.71], [6.399, 10.089, 1.413], [12.741, 5.175, 3.293], [9.553, 6.806, 7.967], [3.919, 3.171, 5.28], [10.062, 6.308, 10.364], [10.764, 3.006, 11.984]], "Ge": [[3.251, 10.251, 6.875], [4.189, 2.287, 1.235], [11.664, 1.082, 13.316], [7.174, 2.491, 12.912], [4.894, 10.575, 4.943], [6.321, 8.485, 12.304], [4.941, 5.221, 13.394], [0.957, 11.037, 13.645], [13.047, 0.926, 7.326], [9.87, 3.058, 1.298], [5.855, 4.865, 8.324], [5.62, 8.471, 8.634], [4.144, 13.19, 1.772], [0.828, 12.176, 6.256], [2.478, 9.82, 2.527], [7.507, 12.679, 3.924], [13.811, 12.01, 2.697], [10.194, 13.842, 5.587], [8.433, 10.478, 6.717]], "S": [[13.79, 1.15, 12.444], [10.193, 4.465, 13.604], [0.233, 9.822, 2.832], [13.044, 12.653, 7.537], [7.967, 1.926, 0.949], [9.128, 7.257, 4.5], [4.901, 1.058, 2.993], [11.693, 1.766, 1.465], [12.192, 1.644, 9.267], [1.104, 9.954, 6.189], [3.308, 11.65, 3.628], [6.086, 12.364, 5.643], [4.916, 4.424, 1.474], [11.591, 12.148, 2.476], [0.687, 12.91, 0.879], [6.108, 7.233, 10.434], [9.077, 10.946, 4.306], [4.978, 7.419, 13.803], [6.817, 4.641, 12.354], [0.402, 13.363, 4.381], [0.177, 3.536, 4.421], [8.597, 0.601, 4.189], [3.006, 4.446, 12.611], [6.506, 10.523, 8.755], [3.377, 8.868, 8.63], [2.817, 9.992, 0.334], [9.702, 4.136, 3.258], [11.621, 1.557, 5.702]], "Te": [[11.367, 7.249, 1.737], [9.169, 12.934, 7.745], [6.243, 7.068, 6.588], [6.677, 13.531, 10.478], [3.684, 7.75, 3.481], [1.609, 2.296, 1.391], [12.858, 9.551, 13.238], [11.359, 12.456, 10.801], [13.373, 5.696, 12.533], [3.021, 12.793, 7.48], [4.733, 2.062, 9.17], [6.061, 4.331, 4.305], [11.066, 4.971, 6.8], [3.169, 5.182, 6.835], [8.449, 3.373, 9.165], [1.479, 11.558, 11.178], [9.986, 8.83, 11.053], [4.962, 1.083, 13.042], [13.861, 7.31, 9.149], [0.793, 6.359, 2.162], [10.847, 9.048, 7.272]]}}, "run_times": ["melt and quench on a learned NEP in LAMMPS, and an anneal on PET-MAD-S 1.6, 6 runs (100 atoms): 968 to 1,275 s each on 4 vCPUs (AMD EPYC).", "r²SCAN+rVV10 relaxation in VASP, 6 runs (100 atoms): 389 to 1,503 s each on 16 vCPUs (AMD EPYC).", "r²SCAN response to a field in VASP, 3 runs (100 atoms): 2,309 to 3,172 s each on 16 vCPUs (AMD EPYC).", "r²SCAN+rVV10 force constants in VASP, 3 runs (100 atoms): 605 to 731 s each on 16 vCPUs (AMD EPYC).", "r²SCAN+rVV10 elastic constants in VASP, 6 runs (100 atoms): 812 to 1,307 s each on 16 vCPUs (AMD EPYC).", "HSE06 levels in VASP, 4 runs (100 atoms): 148 to 1,420 s each on 16 vCPUs (AMD EPYC).", "r²SCAN optical spectrum in VASP, 4 runs (100 atoms): 679 to 999 s each on 16 vCPUs (AMD EPYC).", "r²SCAN response to a field in VASP, with no result: 104 s on 16 vCPUs (AMD EPYC)."]}